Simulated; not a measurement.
{"step": "cyclo[C(C(CH2)2)CHCHC(CH3)CHCH]* → cyclo[C(C(CH2)2)CCHC(CH3)CHCH]* + H*", "face": "Ru(10-15)", "about": "Part of a network of reactions for the thermal atomic layer deposition of Ru on itself. The slab was cut from the crystal at rev-vdW-DF2's lattice (a = 2.711, c = 4.276 Å), and is 7.2 Å thick, with its lowest 50% of atoms held. It has narrow (0001) terraces, between steps of both close-packed sorts. In rev-vdW-DF2's tests of this slab with Cl, CO and an adatom, a finer k-mesh than the energies' moved an energy of adsorption by up to 0.01 eV (0.6%), a wider cell (where the site was the same) by 0.01 eV (0.6%), and more held layers by 0.13 eV (7.0%), where the percentages are of those energies' mean size.", "method": "Plane-wave PAW DFT in our DFT code. rev-vdW-DF2 made the structures and vibrations, from starts that learned potentials proposed, and r²SCAN+rVV10, optB88-vdW and RPBE are single points on those structures. optB88-vdW is close kin to rev-vdW-DF2, so their agreement shows little, and RPBE has no dispersion, so it binds large fragments too weakly. A star marks what is adsorbed. Each fragment is alone in its cell on a clean face, where a film that grows is crowded and rough. Energies are electronic, with no zero-point energy unless they say so. The slab is Ru100, with its lowest 50 atoms held, in a cell of 1.69 nm² by 25 Å, with a dipole correction. Its k-mesh is 2×2 shifted for structures and 2×2 shifted for energies, which are extrapolated from a Gaussian smearing of 0.2 eV. Each energy had a search for lower electronic states. rev-vdW-DF2's also tested for a magnet, and the other methods have spin only where it found one. Wavenumbers are with the slab held still, so by the reduced mass the stretch of a bond to one of its atoms is too low, by up to about half where that atom is much the lighter. Reactants and products are each at their lowest found, and apart, from runs that aren't among those timed here. Atoms count as bonded within 1.22 times the sum of their covalent radii plus 0.1 Å, and hollows of different stacking aren't told apart.", "search": "The learned potential PET-MAD began 18 scans and 40 guesses with the bonds half made, and refined the lowest, which it also tried at 24 other places. Another learned potential climbed from 32 copies of the lowest tops. DFT tried 4 of the lowest paths, and a lower one may exist. Moves between sites and conformers are taken to be faster than the step. One calculator jumped between all these structures, which is the likely cause of any warning on its trajectory's energy.", "known_errors": ["Against 15 barriers of small molecules on Ru, Rh, Ir and NiAl, derived from measurements (three are those of functionals that match molecular beams, one of them RPBE), the mean absolute error was 0.41 eV (46% of the mean size) in rev-vdW-DF2, 0.50 (55%) in r²SCAN+rVV10, 0.35 (39%) in optB88-vdW and 0.16 (18%) in RPBE. On average rev-vdW-DF2 put the 7 from the gas 0.56 eV (77%) too low, the 5 splittings on the surface 0.29 eV (31%) too low and the 3 recombinations 0.28 eV (22%) too high. In rev-vdW-DF2, 29 differences between them of over 0.2 eV (0.87 on average) were 58% off, and 86% had the right sign. So rev-vdW-DF2 missed our pass mark (0.2 eV and 25%, with differences under 50% off and 85% right in sign). RPBE met it. Trends between faces are barely tested. No measured case had a halogen, a precursor or a large ligand, or was on Mo or a silicide.", "A random 162 steps were searched again on PET-MAD alone, about three times as hard and from another seed. In rev-vdW-DF2 its top was over 0.1 eV lower (about 14% of a typical barrier) in 24, and that much higher in 11. Only 10 of the lower ones were converged saddles that lead to the products, and those were at most 0.5 eV lower.", "As a test of the program alone, VASP made r²SCAN+rVV10 single points on the same structures for 1099 steps of smaller fragments without spin. Its barriers differed from our DFT code's by a mean 0.004 eV (0.6% of their mean size), and by at most 0.03."], "outcome": "The top is a saddle that was converged on DFT's forces, with a negative curvature along its mode. DFT relaxations from its two sides gave the structures before and after it. Those could stop at 0.05 eV/Å, so either may be a shelf and no true minimum.", "top_above_the_reactants_eV": {"rev-vdW-DF2": 0.61, "r²SCAN+rVV10": 0.55, "optB88-vdW": 0.76, "RPBE": 1.02, "range": "0.47 eV, 64% of their mean size (0.21 eV without RPBE)"}, "reaction_energy_eV": {"rev-vdW-DF2": -0.16, "r²SCAN+rVV10": -0.28, "optB88-vdW": -0.03, "RPBE": 0.23, "range": "0.51 eV, 291% of their mean size (0.25 eV without RPBE)", "signs": "differ, but only by RPBE's"}, "rates": {"about": "By transition-state theory, at kT/h over the highest in free energy of the top and the two sides, with no tunnelling, diffusion or count of equivalent paths. Where two fragments meet, a constant is per site, and is to be multiplied by both coverages. The adsorbate's atoms vibrate harmonically on a rigid slab, with imaginary modes and those under 50 cm⁻¹ raised to that, which understates the entropy of what is loosely bound.", "°C": [200, 300, 400], "forward": {"rev-vdW-DF2_zero_point_change_to_the_top_eV": -0.15, "rev-vdW-DF2_prefactor_over_the_top_at_300_°C_per_s": "1.9e+12", "log10_rate_constant_per_s": {"rev-vdW-DF2": [7.4, 8.3, 8.9], "r²SCAN+rVV10": [8.1, 8.8, 9.4], "optB88-vdW": [5.8, 7.0, 7.8], "RPBE": [3.1, 4.7, 5.8], "range": [5.0, 4.1, 3.6], "range_without_RPBE": [2.3, 1.8, 1.6]}}, "backward": {"rev-vdW-DF2_zero_point_change_to_the_top_eV": 0.0, "rev-vdW-DF2_prefactor_over_the_top_at_300_°C_per_s": "6.8e+12", "log10_rate_constant_per_s": {"rev-vdW-DF2": [4.7, 6.1, 7.2], "r²SCAN+rVV10": [4.1, 5.6, 6.7], "optB88-vdW": [4.5, 6.0, 7.0], "RPBE": [4.5, 6.0, 7.0], "range": [0.6, 0.5, 0.5], "range_without_RPBE": [0.6, 0.5, 0.5]}}}, "in_rev-vdW-DF2": {"apart": {"cyclo[C(C(CH2)2)CHCHC(CH3)CHCH]*": "C to 2 Ru (×2); C to 1 Ru (×6)", "cyclo[C(C(CH2)2)CCHC(CH3)CHCH]*": "C to 2 Ru (×2); H to 1 Ru; C to 1 Ru (×6); C to 3 Ru", "H*": "H to 2 Ru"}, "along_the_path": {"before": {"eV_against_the_top_on_the_structures_mesh": -0.12, "parting_C9–H10_Å": 1.18, "bonded": "C to 1 Ru (×7); C to 2 Ru (×2); H to 1 Ru (×2)"}, "top": {"eV_against_the_top_on_the_structures_mesh": 0.0, "parting_C9–H10_Å": 1.5, "bonded": "C to 1 Ru (×6); C to 2 Ru (×2); H to 1 Ru (×2); C to 3 Ru"}, "after": {"eV_against_the_top_on_the_structures_mesh": -0.64, "parting_C9–H10_Å": 2.86, "bonded": "C to 1 Ru (×6); C to 2 Ru (×2); H to 1 Ru; C to 3 Ru; H to 3 Ru"}}, "at_the_top": {"bonds_to_the_slab_Å": {"C1–Ru(s)": [2.18], "C4–Ru(s)": [2.26], "C5–Ru(s)": [2.18, 2.44], "H7–Ru(s)": [1.95], "C8–Ru(s)": [2.37], "C9–Ru(s)": [2.07, 2.47, 2.54], "H10–Ru(s)": [1.68], "C11–Ru(s)": [2.33], "C13–Ru(s)": [2.11], "C18–Ru(s)": [2.46, 2.5], "C20–Ru(s)": [2.1]}, "own_bonds_Å": {"C1–C4": 1.44, "C4–C5": 1.49, "C5–H7": 1.15, "C4–C8": 1.49, "C8–C9": 1.46, "C9–C11": 1.45, "C11–C13": 1.46, "C13–C14": 1.51, "C13–C18": 1.44, "C8–C20": 1.47, "C18–C20": 1.45}, "bader_charge_e": -1.04, "bader_charges_e": {"C1": -0.16, "C4": -0.07, "C5": -0.21, "C8": -0.09, "C9": -0.22, "C11": -0.13, "C13": -0.1, "C14": 0.02, "C18": -0.12, "C20": -0.13}, "work_function_eV": {"clean": 4.87, "with_it": 4.2}, "d_band_centre_of_the_bonded_atoms_when_clean_eV": -1.45, "largest_move_of_a_slab_atom_Å": 0.15, "wavenumbers_cm-1": "820i 96 133 157 164 212 232 274 286 300 339 342 361 401 430 478 495 531 563 594 619 624 655 675 716 744 774 801 857 877 896 938 965 982 989 1025 1060 1117 1137 1148 1199 1251 1272 1284 1308 1345 1354 1372 1403 1404 1416 1428 1777 2387 2824 2915 2940 2945 2977 3010 3033 3050 3076", "structure_Å": "C1 0.00 0.00 1.49; H2 -0.71 0.70 1.96; H3 0.06 -0.97 2.00; C4 1.21 0.56 0.95; C5 1.29 2.04 0.76; H6 0.43 2.57 1.22; H7 2.19 2.48 1.33; C8 2.48 -0.22 0.91; C9 2.49 -1.64 0.55; H10 1.29 -2.43 1.00; C11 3.63 -2.46 0.91; H12 3.42 -3.52 1.11; C13 4.78 -1.93 1.64; C14 5.54 -2.87 2.55; H15 4.95 -3.11 3.45; H16 5.75 -3.83 2.03; H17 6.50 -2.43 2.87; C18 4.78 -0.51 1.89; H19 5.53 -0.12 2.58; C20 3.63 0.32 1.64; H21 3.46 1.16 2.32; Ru(s) -0.21 -0.10 -0.68; Ru(s) 1.13 2.19 -1.40; Ru(s) 3.18 3.30 -0.13; Ru(s) 2.47 -0.21 -1.45; Ru(s) 3.75 -2.61 -1.42; Ru(s) 1.06 -2.50 -0.67; Ru(s) 5.86 -1.46 -0.11; Ru(s) 4.58 0.97 -0.11"}}, "notes": ["Whatever has over nine atoms other than H is in a wider cell than the rest. Each energy is taken against its own cell's clean slab."], "run_times": ["a search for a fragment's poses with the learned potential PET-MAD (121 atoms): 1,283 s on 16 vCPUs (AMD EPYC).", "a search for a step's saddles with the learned potential PET-MAD (121 atoms): 742 s on 16 vCPUs (AMD EPYC).", "rev-vdW-DF2 search for a saddle and its ends in our DFT code, with the learned potential PET-MAD choosing the steps, 2 runs (121 atoms): 1,082 to 5,642 s each on 16 vCPUs (AMD EPYC, Intel Xeon).", "rev-vdW-DF2 relaxation of a slab in our DFT code (100 atoms): 60 s on 16 vCPUs (AMD EPYC).", "rev-vdW-DF2 single point on a slab in our DFT code, with a search for lower electronic states, 3 runs (100 to 121 atoms): 44 to 1,245 s each on 16 vCPUs (AMD EPYC).", "r²SCAN+rVV10 single point on a slab in our DFT code, with a search for lower electronic states, 2 runs (100 to 121 atoms): 226 to 701 s each on 16 vCPUs (AMD EPYC, Intel Xeon).", "optB88-vdW single point on a slab in our DFT code, with a search for lower electronic states, 2 runs (100 to 121 atoms): 54 to 183 s each on 16 vCPUs (AMD EPYC, Intel Xeon).", "RPBE single point on a slab in our DFT code, with a search for lower electronic states, 2 runs (100 to 121 atoms): 59 to 105 s each on 16 vCPUs (Intel Xeon).", "searches for saddles and their ends with a learned potential, and not DFT (121 atoms): 24 s on one shared H100.", "rev-vdW-DF2 force constants of an adsorbate by finite differences in our DFT code, 4 runs (121 atoms): 1,219 to 3,115 s each on 16 vCPUs (AMD EPYC, Intel Xeon)."]}